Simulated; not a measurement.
{"formula": "Sr6HfO8", "space_group": "Fm-3m", "property": "infrared spectrum", "method": {"name": "r²SCAN, from the harmonic vibrations at Γ and the Born charges", "program": "dft", "known_error": "In our tests of r²SCAN on 200 measured infrared and Raman lines of 41 crystals, half of the frequencies were within 1.6% and nine in ten within 7%, soft ones worst, but no intensity was compared with a measurement."}, "notes": ["By symmetry, the optical modes are A1g + Eg + 2T2g, seen in Raman spectra alone; 6T1u, seen in infrared spectra alone; and A2u + Eu + T1g + 3T2u, seen in neither.", "The lines are at their harmonic, transverse frequencies. Stability away from Γ wasn't calculated. Only some are described one by one, mostly the strongest. Intensities are areas, averaged over directions and for a mole of the formula as it's written. A relative one has the largest as 100, and is null where symmetry forbids the line. Only the main shares of the kinetic energy are given. A line with no motion named may still stretch bonds.", "The values leave out spin–orbit coupling.", "The remaining notes are on the crystal's structure and ground state.", "The gap in r²SCAN is typically 20 to 30% too narrow, by our tests."], "values": {"infrared_active_lines": 6, "strongest_line_cm-1": 275, "its_intensity_km_per_mol": 4856, "total_intensity_km_per_mol": 9827, "highest_polar_longitudinal_frequency_cm-1": 515, "lines": [{"frequency_cm-1": 70, "symmetry": "T2u", "relative_intensity": null, "raman_active": false, "kinetic_energy": "Sr 99%"}, {"frequency_cm-1": 175, "symmetry": "T1u", "relative_intensity": 7, "raman_active": false, "kinetic_energy": "Sr 94%"}, {"frequency_cm-1": 205, "symmetry": "T1u", "relative_intensity": 49, "raman_active": false, "kinetic_energy": "Sr 74%, O 19%"}, {"frequency_cm-1": 275, "symmetry": "T1u", "relative_intensity": 100, "raman_active": false, "kinetic_energy": "O 84%"}, {"frequency_cm-1": 314, "symmetry": "T1u", "relative_intensity": 42, "raman_active": false, "kinetic_energy": "O 73%, Hf 17%"}, {"frequency_cm-1": 394, "symmetry": "T1u", "relative_intensity": 4, "raman_active": false, "kinetic_energy": "O 100%"}, {"frequency_cm-1": 581, "symmetry": "A1g", "relative_intensity": null, "raman_active": true, "kinetic_energy": "O 100%", "motion": "stretches Hf–O symmetrically"}], "all_absorbing_lines_cm-1": [117, 175, 205, 275, 314, 394], "their_relative_intensities": [0, 7, 49, 100, 42, 4]}, "structure": {"cell": {"a": 10.133}, "sites": [["Sr", "24d", 0, 0.25, 0.25], ["Hf", "4a", 0, 0, 0], ["O", "8c", 0.25, 0.25, 0.25], ["O", "24e", 0.2098, 0, 0]], "relaxed_in": "r²SCAN", "starting_structure": "a calculated one, made by putting other elements into a structure from the Materials Project or the Crystallography Open Database and relaxing it with the learned potential PET-OMat"}, "ground_state": {"method": "r²SCAN", "program": "dft", "energy_above_hull_meV_per_atom": 24, "magnetic_order": "none"}, "notes_on_the_results": {"notes": ["The Born charges, as means over directions and each element's atoms, are 2.42 for Sr, 4.44 for Hf and −2.37 for O. A flat surface's strongest phonon polariton, at which the permittivity is −1, lies at 472 cm⁻¹."]}, "run_times": {"this_property": ["r²SCAN DFPT Γ-point phonons, permittivity and Born charges with their ground state (15 atoms, 4×4×4 k-mesh): 4.6 min on 16 vCPUs (Intel Xeon)."]}}